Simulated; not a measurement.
{"formula": "Ta2ZnAl3", "space_group": "P6_3/mmc", "property": "electric field gradients and quadrupole couplings", "method": {"name": "r²SCAN", "program": "dft", "known_error": "In our tests on 74 crystals, 83 quadrupole couplings of various elements lay typically 10% from the measured ones, and within 25% four times in five, though small ones can be far off."}, "notes": ["The gradients are for atoms at rest. Vzz is the tensor's principal value of largest size. A coupling is the size of eQVzz/h, for the isotope's tabulated quadrupole moment Q (Stone, IAEA, INDC(NDS)-0833, 2021).", "Spin–orbit coupling is left out, which can move the gradients at and beside Ta. In our tests it moved some heavy elements' by next to nothing, and Bi's in Bi₂Se₃ by over half."], "caution": "Some of these results are doubtful; see the notes after them.", "values": {"sites": {"Ta": {"Vzz_1e21_V_per_m2": -12.0, "asymmetry": 0.0, "isotope": "181Ta", "quadrupole_coupling_size_MHz": 923, "highest_NQR_line_MHz": 198}, "Zn": {"Vzz_1e21_V_per_m2": 2.17, "asymmetry": 0.0, "isotope": "67Zn", "quadrupole_coupling_size_MHz": 6.4, "highest_NQR_line_MHz": 1.92}, "Al": {"Vzz_1e21_V_per_m2": 0.25, "asymmetry": 0.5, "Vzz_axis": "at right angles to c", "isotope": "27Al", "quadrupole_coupling_size_MHz": 0.888, "highest_NQR_line_MHz": 0.255}}}, "structure": {"cell": {"a": 5.108, "c": 8.069}, "sites": [["Ta", "4f", "1/3", "2/3", 0.0658], ["Zn", "2a", 0, 0, 0], ["Al", "6h", 0.8286, 0.6572, 0.25]], "relaxed_in": "r²SCAN", "starting_structure": "a calculated one from the Alexandria database"}, "ground_state": {"method": "r²SCAN", "program": "dft", "energy_above_hull_meV_per_atom": 35, "magnetic_order": "none"}, "notes_on_the_results": {"notes": ["By Löwdin's projections, Al's p orbital along the axis of Vzz holds 0.77 electrons, and the two across it 0.91 each on average. These counts move charge from anions to cations, so they compare only between sites with like neighbours, and to about 0.03 electron. In our tests an imbalance of under 0.2 electron followed the gradient poorly.", "At Ta and Zn, a coarser mesh of k-points may change the gradient by up to a quarter, or by 0.04 × 10²¹ V/m² where it is small."]}, "run_times": {"this_property": ["r²SCAN single point with electric field gradients (12 atoms, 1,352 k-points): 8 s on 16 vCPUs (AMD EPYC).", "r²SCAN single point with electric field gradients (12 atoms, 600 k-points): 12 s on 4 vCPUs (AMD EPYC).", "r²SCAN single point (12 atoms, 600 k-points): 16 s on 4 vCPUs (AMD EPYC).", "Together these used 4.0 vCPU-minutes."]}}